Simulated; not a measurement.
{"formula": "Ba2GdInSe5", "space_group": "Cmc2_1", "property": "the gap and the moments in a hybrid functional", "method": {"name": "a hybrid functional, starting from the crystal as relaxed in r²SCAN+rVV10", "program": "dft", "settings": {"hybrid": "B3LYP"}, "run_in": "B3LYP", "as_run": ["The DFT code calculated the crystal as relaxed in r²SCAN+rVV10, with no atom moved and in its magnetic order, in B3LYP, which has 20% exact exchange at every range, with parameters fitted to molecules."], "in_general": "Bands and any moments are made self-consistent in the hybrid from the ground state's magnetic order, with atoms held and without spin–orbit coupling. The less a crystal screens, the more exact exchange it needs. In our tests against 125 nonmagnetic solids' measured gaps, HSE06 was mostly nearer where PBE0 gave under 5 eV, which averaged 0.5 too wide. PBE0 was nearer above. Beyond 6.5 eV both fell short. The DFT code gives the levels and the moments, and our own scripts find the band edges among them."}, "notes": ["The DFT code calculated the crystal as relaxed in r²SCAN+rVV10, with no atom moved and in its magnetic order, in B3LYP, which has 20% exact exchange at every range, with parameters fitted to molecules."], "structure": {"cell": {"a": 4.289, "b": 18.856, "c": 13.31}, "sites": [["Ba", "4a", 0, 0.1169, 0], ["Ba", "4a", 0, 0.1318, 0.3677], ["Gd", "4a", 0, 0.2106, 0.6645], ["In", "4a", 0, 0.4483, 0.2447], ["Se", "4a", 0, 0.049, 0.6316], ["Se", "4a", 0, 0.291, 0.0228], ["Se", "4a", 0, 0.3136, 0.3144], ["Se", "4a", 0, 0.3576, 0.6813], ["Se", "4a", 0, 0.4949, 0.9164]], "relaxed_in": "r²SCAN+rVV10", "starting_structure": "a measured one from the Crystallography Open Database"}, "values": {"band_gap_by_B3LYP_in_eV": 2.32}, "notes_on_the_results": {"notes": ["Band gap (B3LYP): 2.32 eV, direct. That is in the zone of the magnetic cell, which is twice as large as the crystal's primitive cell and folds its bands. r²SCAN+rVV10's own gap is 1.55 eV, and direct.", "Moments in B3LYP: Gd 6.98 (6.98 before) μB, with a net moment of 0.00 μB per formula unit."]}, "run_times": {"this_calculation": ["B3LYP single point with band energies (36 atoms, 4 k-points, bands at 4 k-points, spin-polarised): 1.8 min on 32 vCPUs (AMD EPYC)."]}}